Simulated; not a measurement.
{"material": "amorphous Hf₀.₈Ba₀.₂O₁.₈ on 4H-SiC", "family": "amorphous insulators on GaN and silicon carbide", "design": {"channel": "4H-SiC", "host": "Hf", "guest": "Ba", "share": 0.2, "nitrogen": 0}, "what": "one periodic stack of amorphous Hf₀.₈Ba₀.₂O₁.₈ and 4H-SiC(0001), with two interfaces", "formula": "Ba7Hf28C120H24O75Si120", "method": "Quenched from the melt with the learned potential PET-MAD, and partly relaxed in r²SCAN with the channel's inner planes held. The barriers use this stack's line-up, HSE06 edges for the channel, and dielectric-dependent PBE0 edges for the vibrating glass. The channel is two mirrored halves, whose backs are capped with hydrogen and face each other across a gap.", "check_against_measurements": {"summary": "Barriers for holes were compared with 18 photoemission values from three groups, mostly of simple oxides on GaN. A change of insulator within one group's values was 0.63 eV off, against 1.03 eV for predicting no change, but among the metal oxides alone it was hardly better than predicting no change. Barriers for electrons failed the same check (1.6 eV off, no better than no change), and oxynitrides, the interface's own dipole and the other properties are unchecked.", "properties": {"barrier for holes": {"bar": "missed, with an error in a change of 0.63 eV, where 0.5 was allowed and predicting no change gives 1.03", "least_change_taken_as_resolved": "0.65 eV"}}, "failed": {"barrier for electrons": "an error in a change of 1.63 eV, against a bar of 0.50 and 1.60 for predicting no change"}}, "known_limit": "Against 12 measured cases on GaN and SiC, ten of this method's conduction edges were within about 0.8 eV, as often high as low. MgO's was about 3 eV too low, and that of an oxide of Al and Ti 1.5 eV too high. So a change in the barrier for electrons between insulators was no better than predicting none.", "caveats": ["By our own rule, a cell is partly crystallised if its cations' strongest Bragg peak is over half a perfect crystal's. Glassy ones have 0.15 to 0.4 of it, and some lie between.", "The hybrid's gaps of these glasses can miss those of real films by about 2 eV either way. Silica's is 9.9 eV against a measured 8.9 (Afanas'ev and Stesmans, 2000), and MgO's barriers on GaN are 2.3 eV for holes and 0.1 for electrons, against a measured 1.2 and 2.8 (Supardan and colleagues, 2019)."], "against_photoemission": "This very pair wasn't compared. In the check's HfO₂ on 4H-SiC, the insulator's conduction edge over the channel's valence edge is 0.23 eV above one group's measured value, and the barrier for holes is 0.57 eV above one group's measured value. This design may miss by another amount.", "quench_ps": 13.8, "partly_crystallised": false, "strongest_bragg_peak_of_the_cations": 0.279, "barriers_ev": {"electrons": 0.856, "holes": 2.163}, "r2scan_gap_at_one_k_point_ev": 2.944, "largest_force_left_ev_angstrom": 0.367, "structure_from_learned_potential": {"lattice_angstrom": [[9.228, 5.328, 0.0], [-9.228, 5.328, 0.0], [0.0, 0.0, 46.709]], "sites_fractional": [["Si", 0.9946, 0.5001, 0.5866], ["Si", 0.1638, 0.8309, 0.5861], ["Si", 1.0, 0.999, 0.5862], ["Si", 0.1673, 0.3402, 0.587], ["Si", 0.3326, 0.6704, 0.5845], ["Si", 0.3299, 0.1645, 0.5868], ["Si", 0.4961, 0.4994, 0.5871], ["Si", 0.6661, 0.834, 0.5869], ["Si", 0.5005, 0.9994, 0.5885], ["Si", 0.6622, 0.3361, 0.5873], ["Si", 0.8319, 0.6676, 0.5848], ["Si", 0.8322, 0.167, 0.5882], ["C", 0.1626, 0.6649, 0.5728], ["C", 0.3333, 0.9994, 0.5739], ["C", 0.1658, 0.1698, 0.5742], ["C", 0.3332, 0.5019, 0.5727], ["C", 0.5019, 0.8365, 0.5729], ["C", 0.4957, 0.3327, 0.5736], ["C", 0.663, 0.6659, 0.5735], ["C", 0.8326, 0.0011, 0.5738], ["C", 0.6656, 0.1689, 0.5749], ["C", 0.8292, 0.4993, 0.5728], ["C", 0.9991, 0.8332, 0.5721], ["C", 0.9979, 0.3338, 0.5738], ["Si", 0.1655, 0.6661, 0.5326], ["Si", 0.3337, 1.0, 0.5332], ["Si", 0.1666, 0.1674, 0.5332], ["Si", 0.3334, 0.4999, 0.5326], ["Si", 0.5008, 0.8345, 0.5327], ["Si", 0.4992, 0.3332, 0.533], ["Si", 0.6655, 0.6665, 0.5328], ["Si", 0.8331, 0.0003, 0.5331], ["Si", 0.6665, 0.167, 0.5336], ["Si", 0.8326, 0.4995, 0.5326], ["Si", 1.0, 0.8333, 0.5323], ["Si", 0.9995, 0.3331, 0.5331], ["C", 0.1667, 0.5, 0.5194], ["C", 0.3333, 0.8333, 0.5194], ["C", 0.1667, 1.0, 0.5194], ["C", 0.3333, 0.3333, 0.5194], ["C", 0.5, 0.6667, 0.5194], ["C", 0.5, 0.1667, 0.5194], ["C", 0.6667, 0.5, 0.5194], ["C", 0.8333, 0.8333, 0.5194], ["C", 0.6667, 1.0, 0.5194], ["C", 0.8333, 0.3333, 0.5194], ["C", 0.0, 0.6667, 0.5194], ["C", 0.0, 0.1667, 0.5194], ["Si", 0.1667, 0.5, 0.4789], ["Si", 0.3333, 0.8333, 0.4789], ["Si", 0.1667, 1.0, 0.4789], ["Si", 0.3333, 0.3333, 0.4789], ["Si", 0.5, 0.6667, 0.4789], ["Si", 0.5, 0.1667, 0.4789], ["Si", 0.6667, 0.5, 0.4789], ["Si", 0.8333, 0.8333, 0.4789], ["Si", 0.6667, 1.0, 0.4789], ["Si", 0.8333, 0.3333, 0.4789], ["Si", 0.0, 0.6667, 0.4789], ["Si", 0.0, 0.1667, 0.4789], ["C", 0.1667, 0.6667, 0.4654], ["C", 0.3333, 0.0, 0.4654], ["C", 0.1667, 0.1667, 0.4654], ["C", 0.3333, 0.5, 0.4654], ["C", 0.5, 0.8333, 0.4654], ["C", 0.5, 0.3333, 0.4654], ["C", 0.6667, 0.6667, 0.4654], ["C", 0.8333, 0.0, 0.4654], ["C", 0.6667, 0.1667, 0.4654], ["C", 0.8333, 0.5, 0.4654], ["C", 0.0, 0.8333, 0.4654], ["C", 0.0, 0.3333, 0.4654], ["Si", 0.1667, 0.6667, 0.425], ["Si", 0.3333, 0.0, 0.425], ["Si", 0.1667, 0.1667, 0.425], ["Si", 0.3333, 0.5, 0.425], ["Si", 0.5, 0.8333, 0.425], ["Si", 0.5, 0.3333, 0.425], ["Si", 0.6667, 0.6667, 0.425], ["Si", 0.8333, 0.0, 0.425], ["Si", 0.6667, 0.1667, 0.425], ["Si", 0.8333, 0.5, 0.425], ["Si", 0.0, 0.8333, 0.425], ["Si", 0.0, 0.3333, 0.425], ["C", 1.0, 0.5, 0.4116], ["C", 0.1667, 0.8333, 0.4116], ["C", 0.0, 0.0, 0.4116], ["C", 0.1667, 0.3333, 0.4116], ["C", 0.3333, 0.6667, 0.4116], ["C", 0.3333, 0.1667, 0.4116], ["C", 0.5, 0.5, 0.4116], ["C", 0.6667, 0.8333, 0.4116], ["C", 0.5, 1.0, 0.4116], ["C", 0.6667, 0.3333, 0.4116], ["C", 0.8333, 0.6667, 0.4116], ["C", 0.8333, 0.1667, 0.4116], ["Si", 1.0, 0.5, 0.3711], ["Si", 0.1667, 0.8333, 0.3711], ["Si", 0.0, 0.0, 0.3711], ["Si", 0.1667, 0.3333, 0.3711], ["Si", 0.3333, 0.6667, 0.3711], ["Si", 0.3333, 0.1667, 0.3711], ["Si", 0.5, 0.5, 0.3711], ["Si", 0.6667, 0.8333, 0.3711], ["Si", 0.5, 1.0, 0.3711], ["Si", 0.6667, 0.3333, 0.3711], ["Si", 0.8333, 0.6667, 0.3711], ["Si", 0.8333, 0.1667, 0.3711], ["C", 0.1667, 0.6667, 0.3576], ["C", 0.3333, 0.0, 0.3576], ["C", 0.1667, 0.1667, 0.3576], ["C", 0.3333, 0.5, 0.3576], ["C", 0.5, 0.8333, 0.3576], ["C", 0.5, 0.3333, 0.3576], ["C", 0.6667, 0.6667, 0.3576], ["C", 0.8333, 0.0, 0.3576], ["C", 0.6667, 0.1667, 0.3576], ["C", 0.8333, 0.5, 0.3576], ["C", 0.0, 0.8333, 0.3576], ["C", 0.0, 0.3333, 0.3576], ["H", 0.1667, 0.6667, 0.3347], ["H", 0.3333, 0.0, 0.3347], ["H", 0.1667, 0.1667, 0.3347], ["H", 0.3333, 0.5, 0.3347], ["H", 0.5, 0.8333, 0.3347], ["H", 0.5, 0.3333, 0.3347], ["H", 0.6667, 0.6667, 0.3347], ["H", 0.8333, 0.0, 0.3347], ["H", 0.6667, 0.1667, 0.3347], ["H", 0.8333, 0.5, 0.3347], ["H", 0.0, 0.8333, 0.3347], ["H", 0.0, 0.3333, 0.3347], ["Si", 0.0058, 0.5047, 0.9997], ["Si", 0.1691, 0.8412, 0.9999], ["Si", 0.0013, 0.0082, 0.0005], ["Si", 0.1664, 0.336, 0.9997], ["Si", 0.3359, 0.6733, 0.9997], ["Si", 0.3371, 0.1726, 0.0], ["Si", 0.5029, 0.5023, 0.9993], ["Si", 0.667, 0.8386, 0.9989], ["Si", 0.4999, 0.002, 0.0002], ["Si", 0.6683, 0.3342, 0.002], ["Si", 0.8362, 0.6731, 0.9996], ["Si", 0.8343, 0.1704, 0.9999], ["C", 0.1686, 0.6726, 0.013], ["C", 0.3352, 0.0048, 0.0135], ["C", 0.1701, 0.1722, 0.0136], ["C", 0.3345, 0.5038, 0.0123], ["C", 0.5001, 0.8367, 0.0136], ["C", 0.5026, 0.3364, 0.0138], ["C", 0.6683, 0.6703, 0.0127], ["C", 0.8344, 0.0048, 0.0135], ["C", 0.6671, 0.1673, 0.0137], ["C", 0.8367, 0.5041, 0.0129], ["C", 0.002, 0.8395, 0.0129], ["C", 0.001, 0.3366, 0.0134], ["Si", 0.167, 0.6678, 0.0538], ["Si", 0.3336, 0.0007, 0.054], ["Si", 0.1673, 0.1677, 0.0539], ["Si", 0.3337, 0.5008, 0.0534], ["Si", 0.4999, 0.8337, 0.0538], ["Si", 0.5002, 0.3338, 0.0541], ["Si", 0.6669, 0.6674, 0.0534], ["Si", 0.8334, 0.0008, 0.0538], ["Si", 0.6666, 0.1662, 0.0541], ["Si", 0.8341, 0.5009, 0.0538], ["Si", 0.0002, 0.8343, 0.0537], ["Si", 0.0001, 0.3337, 0.0539], ["C", 0.1667, 0.5, 0.0673], ["C", 0.3333, 0.8333, 0.0673], ["C", 0.1667, 1.0, 0.0673], ["C", 0.3333, 0.3333, 0.0673], ["C", 0.5, 0.6667, 0.0673], ["C", 0.5, 0.1667, 0.0673], ["C", 0.6667, 0.5, 0.0673], ["C", 0.8333, 0.8333, 0.0673], ["C", 0.6667, 1.0, 0.0673], ["C", 0.8333, 0.3333, 0.0673], ["C", 0.0, 0.6667, 0.0673], ["C", 0.0, 0.1667, 0.0673], ["Si", 0.1667, 0.5, 0.1078], ["Si", 0.3333, 0.8333, 0.1078], ["Si", 0.1667, 1.0, 0.1078], ["Si", 0.3333, 0.3333, 0.1078], ["Si", 0.5, 0.6667, 0.1078], ["Si", 0.5, 0.1667, 0.1078], ["Si", 0.6667, 0.5, 0.1078], ["Si", 0.8333, 0.8333, 0.1078], ["Si", 0.6667, 1.0, 0.1078], ["Si", 0.8333, 0.3333, 0.1078], ["Si", 0.0, 0.6667, 0.1078], ["Si", 0.0, 0.1667, 0.1078], ["C", 0.1667, 0.6667, 0.1213], ["C", 0.3333, 0.0, 0.1213], ["C", 0.1667, 0.1667, 0.1213], ["C", 0.3333, 0.5, 0.1213], ["C", 0.5, 0.8333, 0.1213], ["C", 0.5, 0.3333, 0.1213], ["C", 0.6667, 0.6667, 0.1213], ["C", 0.8333, 0.0, 0.1213], ["C", 0.6667, 0.1667, 0.1213], ["C", 0.8333, 0.5, 0.1213], ["C", 0.0, 0.8333, 0.1213], ["C", 0.0, 0.3333, 0.1213], ["Si", 0.1667, 0.6667, 0.1617], ["Si", 0.3333, 0.0, 0.1617], ["Si", 0.1667, 0.1667, 0.1617], ["Si", 0.3333, 0.5, 0.1617], ["Si", 0.5, 0.8333, 0.1617], ["Si", 0.5, 0.3333, 0.1617], ["Si", 0.6667, 0.6667, 0.1617], ["Si", 0.8333, 0.0, 0.1617], ["Si", 0.6667, 0.1667, 0.1617], ["Si", 0.8333, 0.5, 0.1617], ["Si", 0.0, 0.8333, 0.1617], ["Si", 0.0, 0.3333, 0.1617], ["C", 1.0, 0.5, 0.1751], ["C", 0.1667, 0.8333, 0.1751], ["C", 0.0, 0.0, 0.1751], ["C", 0.1667, 0.3333, 0.1751], ["C", 0.3333, 0.6667, 0.1751], ["C", 0.3333, 0.1667, 0.1751], ["C", 0.5, 0.5, 0.1751], ["C", 0.6667, 0.8333, 0.1751], ["C", 0.5, 1.0, 0.1751], ["C", 0.6667, 0.3333, 0.1751], ["C", 0.8333, 0.6667, 0.1751], ["C", 0.8333, 0.1667, 0.1751], ["Si", 1.0, 0.5, 0.2156], ["Si", 0.1667, 0.8333, 0.2156], ["Si", 0.0, 0.0, 0.2156], ["Si", 0.1667, 0.3333, 0.2156], ["Si", 0.3333, 0.6667, 0.2156], ["Si", 0.3333, 0.1667, 0.2156], ["Si", 0.5, 0.5, 0.2156], ["Si", 0.6667, 0.8333, 0.2156], ["Si", 0.5, 1.0, 0.2156], ["Si", 0.6667, 0.3333, 0.2156], ["Si", 0.8333, 0.6667, 0.2156], ["Si", 0.8333, 0.1667, 0.2156], ["C", 0.1667, 0.6667, 0.2291], ["C", 0.3333, 0.0, 0.2291], ["C", 0.1667, 0.1667, 0.2291], ["C", 0.3333, 0.5, 0.2291], ["C", 0.5, 0.8333, 0.2291], ["C", 0.5, 0.3333, 0.2291], ["C", 0.6667, 0.6667, 0.2291], ["C", 0.8333, 0.0, 0.2291], ["C", 0.6667, 0.1667, 0.2291], ["C", 0.8333, 0.5, 0.2291], ["C", 0.0, 0.8333, 0.2291], ["C", 0.0, 0.3333, 0.2291], ["H", 0.1667, 0.6667, 0.252], ["H", 0.3333, 0.0, 0.252], ["H", 0.1667, 0.1667, 0.252], ["H", 0.3333, 0.5, 0.252], ["H", 0.5, 0.8333, 0.252], ["H", 0.5, 0.3333, 0.252], ["H", 0.6667, 0.6667, 0.252], ["H", 0.8333, 0.0, 0.252], ["H", 0.6667, 0.1667, 0.252], ["H", 0.8333, 0.5, 0.252], ["H", 0.0, 0.8333, 0.252], ["H", 0.0, 0.3333, 0.252], ["Hf", 0.3218, 0.8414, 0.9349], ["O", 0.5731, 0.1732, 0.8612], ["O", 0.6507, 0.3538, 0.6226], ["O", 0.0426, 0.946, 0.6722], ["Hf", 0.6562, 0.1354, 0.9341], ["O", 0.481, 0.4899, 0.623], ["O", 0.2208, 0.1961, 0.7231], ["O", 0.815, 0.1118, 0.7901], ["Hf", 0.4591, 0.5614, 0.873], ["Hf", 0.8138, 0.5085, 0.6508], ["Hf", 0.3946, 0.4965, 0.8009], ["O", 0.4854, 0.3803, 0.8818], ["O", 0.3651, 0.4041, 0.675], ["Ba", 0.651, 0.2556, 0.8065], ["Hf", 0.3023, 0.1811, 0.7614], ["O", 0.6512, 0.9639, 0.8428], ["O", 0.2826, 0.5417, 0.7239], ["O", 0.2014, 0.6567, 0.9139], ["Hf", 0.9955, 0.3311, 0.6484], ["O", 0.9121, 0.4093, 0.7769], ["O", 0.601, 0.0562, 0.6883], ["O", 0.6635, 0.8483, 0.9652], ["O", 0.0807, 0.1111, 0.7757], ["O", 0.8, 0.8522, 0.7585], ["Hf", 0.8564, 0.8363, 0.6491], ["O", 0.5297, 0.2173, 0.9181], ["O", 0.784, 0.0786, 0.9136], ["O", 0.8066, 0.5004, 0.8529], ["O", 0.0752, 0.3469, 0.9097], ["O", 0.1811, 0.8621, 0.9643], ["O", 0.3195, 0.4551, 0.8425], ["O", 0.0072, 0.2795, 0.7328], ["Hf", 0.6671, 0.3604, 0.8838], ["O", 0.1735, 0.3682, 0.6223], ["O", 0.8272, 0.8548, 0.8186], ["O", 0.7605, 0.9134, 0.6745], ["O", 0.8392, 0.1704, 0.6236], ["O", 0.4995, 0.4858, 0.9649], ["O", 0.2562, 0.2216, 0.9172], ["Hf", 0.2141, 0.67, 0.7057], ["Hf", 0.4189, 0.0147, 0.7067], ["Hf", 0.3548, 0.5586, 0.6485], ["Hf", 0.7523, 0.6331, 0.8316], ["O", 0.3157, 0.9078, 0.8443], ["O", 0.6397, 0.3961, 0.6769], ["O", 0.6922, 0.5133, 0.9176], ["Hf", 0.1669, 0.0297, 0.9368], ["O", 0.3457, 0.1184, 0.801], ["O", 0.4487, 0.1411, 0.7404], ["O", 0.5111, 0.9927, 0.6234], ["Hf", 0.9743, 0.1642, 0.9315], ["O", 0.178, 0.513, 0.6721], ["O", 0.0006, 0.0072, 0.9122], ["Hf", 0.0316, 0.6281, 0.7743], ["O", 0.1607, 0.8291, 0.6207], ["O", 0.5183, 0.7032, 0.7913], ["O", 0.8069, 0.347, 0.9134], ["Hf", 0.667, 0.9136, 0.8038], ["O", 0.6678, 0.6807, 0.8652], ["Ba", 0.2777, 0.1364, 0.8641], ["Hf", 0.1917, 0.3464, 0.7052], ["O", 0.3392, 0.678, 0.6188], ["O", 0.3994, 0.5252, 0.9153], ["O", 0.8887, 0.6675, 0.795], ["O", 0.1836, 0.4178, 0.7921], ["O", 0.5049, 0.9488, 0.9108], ["O", 0.2419, 0.9393, 0.9102], ["Hf", 0.6005, 0.9297, 0.6553], ["O", 0.6768, 0.8366, 0.6225], ["O", 0.4628, 0.7378, 0.6724], ["O", 0.3275, 0.1582, 0.6225], ["O", 0.0113, 0.5078, 0.9641], ["O", 0.3391, 0.1777, 0.9648], ["Hf", 0.9539, 0.8929, 0.7845], ["O", 0.9735, 0.4911, 0.6217], ["O", 0.2503, 0.8522, 0.6813], ["O", 0.8314, 0.1766, 0.9644], ["Ba", 0.7349, 0.7888, 0.9212], ["O", 0.0051, 0.9852, 0.6207], ["Hf", 0.004, 0.2719, 0.7748], ["O", 0.4121, 0.388, 0.7673], ["Ba", 0.1421, 0.5859, 0.8566], ["O", 0.1871, 0.6897, 0.8022], ["O", 0.0475, 0.6192, 0.7311], ["O", 0.1348, 0.8738, 0.7726], ["Ba", 0.7809, 0.3409, 0.7201], ["O", 0.3263, 0.6799, 0.9643], ["Hf", 0.3126, 0.9134, 0.8012], ["Hf", 0.8299, 0.4917, 0.9444], ["O", 0.0337, 0.2231, 0.6775], ["O", 0.8462, 0.6703, 0.9644], ["Hf", 0.4689, 0.318, 0.6531], ["O", 0.3758, 0.1305, 0.6754], ["O", 0.8954, 0.4066, 0.6734], ["O", 0.8367, 0.6738, 0.6734], ["O", 0.6755, 0.328, 0.9661], ["Ba", 0.9434, 0.0086, 0.7152], ["Hf", 0.4951, 0.9446, 0.8668], ["Hf", 0.2086, 0.972, 0.6516], ["O", 0.1521, 0.3344, 0.9644], ["Ba", 0.5479, 0.7067, 0.7308], ["O", 0.0096, 0.0258, 0.9655], ["Hf", 0.2192, 0.5016, 0.9343], ["Hf", 0.4577, 0.3561, 0.9304], ["O", 0.4145, 0.7253, 0.8694], ["O", 0.4961, 0.0027, 0.9647], ["O", 0.5113, 0.9669, 0.7925], ["O", 0.572, 0.4817, 0.8172], ["O", 0.3773, 0.8309, 0.7271], ["O", 0.829, 0.6672, 0.6199]]}, "structure_after_r2scan": {"lattice_angstrom": [[9.228, 5.328, 0.0], [-9.228, 5.328, 0.0], [0.0, 0.0, 46.709]], "sites_fractional": [["Si", 0.9963, 0.498, 0.5867], ["Si", 0.163, 0.8294, 0.5858], ["Si", 0.9985, 0.999, 0.5853], ["Si", 0.1682, 0.3377, 0.5868], ["Si", 0.3329, 0.6681, 0.5849], ["Si", 0.331, 0.1619, 0.5872], ["Si", 0.497, 0.4971, 0.5869], ["Si", 0.6677, 0.8322, 0.5866], ["Si", 0.5003, 0.9959, 0.5892], ["Si", 0.6635, 0.3343, 0.5876], ["Si", 0.8316, 0.6654, 0.5849], ["Si", 0.8322, 0.1641, 0.588], ["C", 0.1634, 0.6636, 0.5729], ["C", 0.3337, 0.9972, 0.5742], ["C", 0.1676, 0.1685, 0.5741], ["C", 0.3338, 0.5004, 0.5727], ["C", 0.5019, 0.8342, 0.5733], ["C", 0.4967, 0.3306, 0.5738], ["C", 0.6636, 0.664, 0.5733], ["C", 0.8315, 0.9998, 0.573], ["C", 0.6653, 0.1664, 0.5754], ["C", 0.8306, 0.4979, 0.5731], ["C", 0.9985, 0.832, 0.5721], ["C", 0.9983, 0.3316, 0.5738], ["Si", 0.1656, 0.6658, 0.5327], ["Si", 0.334, 0.9996, 0.5333], ["Si", 0.1672, 0.1674, 0.5331], ["Si", 0.3336, 0.4998, 0.5326], ["Si", 0.5008, 0.8342, 0.5329], ["Si", 0.4993, 0.3327, 0.5331], ["Si", 0.6656, 0.6661, 0.5328], ["Si", 0.8326, 0.0001, 0.5328], ["Si", 0.6662, 0.1664, 0.5338], ["Si", 0.8328, 0.4993, 0.5327], ["Si", 0.9997, 0.8329, 0.5323], ["Si", 0.9995, 0.3327, 0.5331], ["C", 0.1667, 0.5, 0.5194], ["C", 0.3333, 0.8333, 0.5194], ["C", 0.1667, 1.0, 0.5194], ["C", 0.3333, 0.3333, 0.5194], ["C", 0.5, 0.6667, 0.5194], ["C", 0.5, 0.1667, 0.5194], ["C", 0.6667, 0.5, 0.5194], ["C", 0.8333, 0.8333, 0.5194], ["C", 0.6667, 1.0, 0.5194], ["C", 0.8333, 0.3333, 0.5194], ["C", 0.0, 0.6667, 0.5194], ["C", 0.0, 0.1667, 0.5194], ["Si", 0.1667, 0.5, 0.4789], ["Si", 0.3333, 0.8333, 0.4789], ["Si", 0.1667, 1.0, 0.4789], ["Si", 0.3333, 0.3333, 0.4789], ["Si", 0.5, 0.6667, 0.4789], ["Si", 0.5, 0.1667, 0.4789], ["Si", 0.6667, 0.5, 0.4789], ["Si", 0.8333, 0.8333, 0.4789], ["Si", 0.6667, 1.0, 0.4789], ["Si", 0.8333, 0.3333, 0.4789], ["Si", 0.0, 0.6667, 0.4789], ["Si", 0.0, 0.1667, 0.4789], ["C", 0.1667, 0.6667, 0.4654], ["C", 0.3333, 0.0, 0.4654], ["C", 0.1667, 0.1667, 0.4654], ["C", 0.3333, 0.5, 0.4654], ["C", 0.5, 0.8333, 0.4654], ["C", 0.5, 0.3333, 0.4654], ["C", 0.6667, 0.6667, 0.4654], ["C", 0.8333, 0.0, 0.4654], ["C", 0.6667, 0.1667, 0.4654], ["C", 0.8333, 0.5, 0.4654], ["C", 0.0, 0.8333, 0.4654], ["C", 0.0, 0.3333, 0.4654], ["Si", 0.1667, 0.6667, 0.425], ["Si", 0.3333, 0.0, 0.425], ["Si", 0.1667, 0.1667, 0.425], ["Si", 0.3333, 0.5, 0.425], ["Si", 0.5, 0.8333, 0.425], ["Si", 0.5, 0.3333, 0.425], ["Si", 0.6667, 0.6667, 0.425], ["Si", 0.8333, 0.0, 0.425], ["Si", 0.6667, 0.1667, 0.425], ["Si", 0.8333, 0.5, 0.425], ["Si", 0.0, 0.8333, 0.425], ["Si", 0.0, 0.3333, 0.425], ["C", 1.0, 0.5, 0.4116], ["C", 0.1667, 0.8333, 0.4116], ["C", 0.0, 0.0, 0.4116], ["C", 0.1667, 0.3333, 0.4116], ["C", 0.3333, 0.6667, 0.4116], ["C", 0.3333, 0.1667, 0.4116], ["C", 0.5, 0.5, 0.4116], ["C", 0.6667, 0.8333, 0.4116], ["C", 0.5, 1.0, 0.4116], ["C", 0.6667, 0.3333, 0.4116], ["C", 0.8333, 0.6667, 0.4116], ["C", 0.8333, 0.1667, 0.4116], ["Si", 1.0, 0.5, 0.3711], ["Si", 0.1667, 0.8333, 0.3711], ["Si", 0.0, 0.0, 0.3711], ["Si", 0.1667, 0.3333, 0.3711], ["Si", 0.3333, 0.6667, 0.3711], ["Si", 0.3333, 0.1667, 0.3711], ["Si", 0.5, 0.5, 0.3711], ["Si", 0.6667, 0.8333, 0.3711], ["Si", 0.5, 1.0, 0.3711], ["Si", 0.6667, 0.3333, 0.3711], ["Si", 0.8333, 0.6667, 0.3711], ["Si", 0.8333, 0.1667, 0.3711], ["C", 0.1667, 0.6667, 0.3576], ["C", 0.3333, 0.0, 0.3576], ["C", 0.1667, 0.1667, 0.3576], ["C", 0.3333, 0.5, 0.3576], ["C", 0.5, 0.8333, 0.3576], ["C", 0.5, 0.3333, 0.3576], ["C", 0.6667, 0.6667, 0.3576], ["C", 0.8333, 0.0, 0.3576], ["C", 0.6667, 0.1667, 0.3576], ["C", 0.8333, 0.5, 0.3576], ["C", 0.0, 0.8333, 0.3576], ["C", 0.0, 0.3333, 0.3576], ["H", 0.1667, 0.6667, 0.3347], ["H", 0.3333, 0.0, 0.3347], ["H", 0.1667, 0.1667, 0.3347], ["H", 0.3333, 0.5, 0.3347], ["H", 0.5, 0.8333, 0.3347], ["H", 0.5, 0.3333, 0.3347], ["H", 0.6667, 0.6667, 0.3347], ["H", 0.8333, 0.0, 0.3347], ["H", 0.6667, 0.1667, 0.3347], ["H", 0.8333, 0.5, 0.3347], ["H", 0.0, 0.8333, 0.3347], ["H", 0.0, 0.3333, 0.3347], ["Si", 0.0045, 0.502, 0.0003], ["Si", 0.1687, 0.8368, 0.0002], ["Si", 0.0013, 0.0048, 0.0005], ["Si", 0.1655, 0.3329, 0.9999], ["Si", 0.3348, 0.6683, 0.0003], ["Si", 0.3368, 0.1689, 0.0005], ["Si", 0.4984, 0.4983, 0.999], ["Si", 0.6664, 0.8362, 0.9984], ["Si", 0.4986, 0.9979, 0.0004], ["Si", 0.6661, 0.3322, 0.0019], ["Si", 0.8344, 0.6683, 0.9992], ["Si", 0.8344, 0.1677, 0.0001], ["C", 0.1684, 0.6696, 0.0133], ["C", 0.3345, 0.0015, 0.0138], ["C", 0.1696, 0.1692, 0.0136], ["C", 0.3329, 0.5003, 0.0128], ["C", 0.4997, 0.8335, 0.0137], ["C", 0.5014, 0.3348, 0.0138], ["C", 0.6663, 0.6669, 0.012], ["C", 0.8342, 0.0019, 0.0134], ["C", 0.6663, 0.1652, 0.0133], ["C", 0.8351, 0.5008, 0.0133], ["C", 0.0007, 0.8356, 0.0127], ["C", 0.0005, 0.3339, 0.0135], ["Si", 0.167, 0.6673, 0.0538], ["Si", 0.3335, 0.0001, 0.054], ["Si", 0.1672, 0.1673, 0.0539], ["Si", 0.3333, 0.5001, 0.0536], ["Si", 0.4998, 0.8331, 0.0538], ["Si", 0.5001, 0.3337, 0.0541], ["Si", 0.6664, 0.6666, 0.0531], ["Si", 0.8333, 0.0002, 0.0537], ["Si", 0.6665, 0.1658, 0.054], ["Si", 0.8337, 0.5003, 0.0538], ["Si", 0.9998, 0.8336, 0.0536], ["Si", 0.0, 0.3332, 0.0539], ["C", 0.1667, 0.5, 0.0673], ["C", 0.3333, 0.8333, 0.0673], ["C", 0.1667, 1.0, 0.0673], ["C", 0.3333, 0.3333, 0.0673], ["C", 0.5, 0.6667, 0.0673], ["C", 0.5, 0.1667, 0.0673], ["C", 0.6667, 0.5, 0.0673], ["C", 0.8333, 0.8333, 0.0673], ["C", 0.6667, 1.0, 0.0673], ["C", 0.8333, 0.3333, 0.0673], ["C", 0.0, 0.6667, 0.0673], ["C", 0.0, 0.1667, 0.0673], ["Si", 0.1667, 0.5, 0.1078], ["Si", 0.3333, 0.8333, 0.1078], ["Si", 0.1667, 1.0, 0.1078], ["Si", 0.3333, 0.3333, 0.1078], ["Si", 0.5, 0.6667, 0.1078], ["Si", 0.5, 0.1667, 0.1078], ["Si", 0.6667, 0.5, 0.1078], ["Si", 0.8333, 0.8333, 0.1078], ["Si", 0.6667, 1.0, 0.1078], ["Si", 0.8333, 0.3333, 0.1078], ["Si", 0.0, 0.6667, 0.1078], ["Si", 0.0, 0.1667, 0.1078], ["C", 0.1667, 0.6667, 0.1213], ["C", 0.3333, 0.0, 0.1213], ["C", 0.1667, 0.1667, 0.1213], ["C", 0.3333, 0.5, 0.1213], ["C", 0.5, 0.8333, 0.1213], ["C", 0.5, 0.3333, 0.1213], ["C", 0.6667, 0.6667, 0.1213], ["C", 0.8333, 0.0, 0.1213], ["C", 0.6667, 0.1667, 0.1213], ["C", 0.8333, 0.5, 0.1213], ["C", 0.0, 0.8333, 0.1213], ["C", 0.0, 0.3333, 0.1213], ["Si", 0.1667, 0.6667, 0.1617], ["Si", 0.3333, 0.0, 0.1617], ["Si", 0.1667, 0.1667, 0.1617], ["Si", 0.3333, 0.5, 0.1617], ["Si", 0.5, 0.8333, 0.1617], ["Si", 0.5, 0.3333, 0.1617], ["Si", 0.6667, 0.6667, 0.1617], ["Si", 0.8333, 0.0, 0.1617], ["Si", 0.6667, 0.1667, 0.1617], ["Si", 0.8333, 0.5, 0.1617], ["Si", 0.0, 0.8333, 0.1617], ["Si", 0.0, 0.3333, 0.1617], ["C", 1.0, 0.5, 0.1751], ["C", 0.1667, 0.8333, 0.1751], ["C", 0.0, 0.0, 0.1751], ["C", 0.1667, 0.3333, 0.1751], ["C", 0.3333, 0.6667, 0.1751], ["C", 0.3333, 0.1667, 0.1751], ["C", 0.5, 0.5, 0.1751], ["C", 0.6667, 0.8333, 0.1751], ["C", 0.5, 1.0, 0.1751], ["C", 0.6667, 0.3333, 0.1751], ["C", 0.8333, 0.6667, 0.1751], ["C", 0.8333, 0.1667, 0.1751], ["Si", 1.0, 0.5, 0.2156], ["Si", 0.1667, 0.8333, 0.2156], ["Si", 0.0, 0.0, 0.2156], ["Si", 0.1667, 0.3333, 0.2156], ["Si", 0.3333, 0.6667, 0.2156], ["Si", 0.3333, 0.1667, 0.2156], ["Si", 0.5, 0.5, 0.2156], ["Si", 0.6667, 0.8333, 0.2156], ["Si", 0.5, 1.0, 0.2156], ["Si", 0.6667, 0.3333, 0.2156], ["Si", 0.8333, 0.6667, 0.2156], ["Si", 0.8333, 0.1667, 0.2156], ["C", 0.1667, 0.6667, 0.2291], ["C", 0.3333, 0.0, 0.2291], ["C", 0.1667, 0.1667, 0.2291], ["C", 0.3333, 0.5, 0.2291], ["C", 0.5, 0.8333, 0.2291], ["C", 0.5, 0.3333, 0.2291], ["C", 0.6667, 0.6667, 0.2291], ["C", 0.8333, 0.0, 0.2291], ["C", 0.6667, 0.1667, 0.2291], ["C", 0.8333, 0.5, 0.2291], ["C", 0.0, 0.8333, 0.2291], ["C", 0.0, 0.3333, 0.2291], ["H", 0.1667, 0.6667, 0.252], ["H", 0.3333, 0.0, 0.252], ["H", 0.1667, 0.1667, 0.252], ["H", 0.3333, 0.5, 0.252], ["H", 0.5, 0.8333, 0.252], ["H", 0.5, 0.3333, 0.252], ["H", 0.6667, 0.6667, 0.252], ["H", 0.8333, 0.0, 0.252], ["H", 0.6667, 0.1667, 0.252], ["H", 0.8333, 0.5, 0.252], ["H", 0.0, 0.8333, 0.252], ["H", 0.0, 0.3333, 0.252], ["Hf", 0.3245, 0.8277, 0.9355], ["O", 0.5847, 0.1487, 0.8605], ["O", 0.6565, 0.3517, 0.623], ["O", 0.0772, 0.962, 0.6682], ["Hf", 0.659, 0.115, 0.9346], ["O", 0.4834, 0.4855, 0.6229], ["O", 0.2491, 0.2043, 0.7254], ["O", 0.8188, 0.0514, 0.7825], ["Hf", 0.4892, 0.5389, 0.8685], ["Hf", 0.8287, 0.5104, 0.6509], ["Hf", 0.4175, 0.4806, 0.8], ["O", 0.496, 0.3523, 0.8791], ["O", 0.3669, 0.3917, 0.6741], ["Ba", 0.6371, 0.2438, 0.8049], ["Hf", 0.3137, 0.1727, 0.7645], ["O", 0.6789, 0.9497, 0.8439], ["O", 0.3011, 0.5281, 0.724], ["O", 0.2311, 0.6441, 0.9136], ["Hf", 0.9981, 0.3198, 0.6483], ["O", 0.9391, 0.3681, 0.7826], ["O", 0.6145, 0.0422, 0.6905], ["O", 0.6638, 0.8482, 0.9646], ["O", 0.0791, 0.0533, 0.7719], ["O", 0.8295, 0.7763, 0.7489], ["Hf", 0.8789, 0.8391, 0.648], ["O", 0.5349, 0.1958, 0.9178], ["O", 0.7917, 0.0678, 0.9132], ["O", 0.8213, 0.4757, 0.8544], ["O", 0.0987, 0.3464, 0.9099], ["O", 0.1819, 0.8525, 0.9647], ["O", 0.3263, 0.4451, 0.8395], ["O", 0.0116, 0.2527, 0.7327], ["Hf", 0.6751, 0.3331, 0.8837], ["O", 0.176, 0.3645, 0.6222], ["O", 0.8329, 0.8197, 0.8145], ["O", 0.7708, 0.8984, 0.6747], ["O", 0.8382, 0.1637, 0.6237], ["O", 0.4798, 0.4771, 0.9641], ["O", 0.2735, 0.2132, 0.917], ["Hf", 0.2266, 0.6542, 0.7076], ["Hf", 0.4308, 0.9995, 0.7085], ["Hf", 0.3567, 0.5493, 0.6478], ["Hf", 0.78, 0.6209, 0.835], ["O", 0.3236, 0.8749, 0.8465], ["O", 0.6534, 0.4147, 0.6769], ["O", 0.694, 0.4942, 0.9165], ["Hf", 0.1729, 0.0224, 0.9377], ["O", 0.3348, 0.0774, 0.8027], ["O", 0.4462, 0.115, 0.7431], ["O", 0.5073, 0.9842, 0.6247], ["Hf", 0.9823, 0.1629, 0.9316], ["O", 0.1828, 0.5037, 0.6733], ["O", 0.0128, 0.0081, 0.9124], ["Hf", 0.0472, 0.5864, 0.7777], ["O", 0.1561, 0.8256, 0.6206], ["O", 0.5336, 0.6857, 0.7876], ["O", 0.8122, 0.3292, 0.9151], ["Hf", 0.6729, 0.8871, 0.8049], ["O", 0.7049, 0.6765, 0.8682], ["Ba", 0.2831, 0.1025, 0.8661], ["Hf", 0.2015, 0.3352, 0.7047], ["O", 0.3374, 0.6715, 0.6194], ["O", 0.4266, 0.511, 0.9112], ["O", 0.8951, 0.6173, 0.7972], ["O", 0.223, 0.3392, 0.783], ["O", 0.5081, 0.9278, 0.9109], ["O", 0.2378, 0.9204, 0.9111], ["Hf", 0.6128, 0.9221, 0.655], ["O", 0.6801, 0.8337, 0.6221], ["O", 0.4719, 0.7302, 0.6717], ["O", 0.3352, 0.1535, 0.623], ["O", 0.0082, 0.5047, 0.9651], ["O", 0.3437, 0.1706, 0.9653], ["Hf", 0.956, 0.8366, 0.7805], ["O", 0.9792, 0.4865, 0.6219], ["O", 0.2601, 0.8413, 0.6842], ["O", 0.8335, 0.1726, 0.9645], ["Ba", 0.7423, 0.7805, 0.9216], ["O", 0.9946, 0.9919, 0.6195], ["Hf", 0.0129, 0.2264, 0.7733], ["O", 0.4787, 0.3602, 0.7758], ["Ba", 0.1587, 0.5509, 0.8604], ["O", 0.2095, 0.6492, 0.804], ["O", 0.0599, 0.5815, 0.7341], ["O", 0.1401, 0.8196, 0.775], ["Ba", 0.7929, 0.3176, 0.7196], ["O", 0.3284, 0.668, 0.9647], ["Hf", 0.3183, 0.8784, 0.8036], ["Hf", 0.8323, 0.4812, 0.9444], ["O", 0.0376, 0.2135, 0.6774], ["O", 0.8405, 0.6588, 0.964], ["Hf", 0.4813, 0.3142, 0.6532], ["O", 0.407, 0.1275, 0.6759], ["O", 0.8947, 0.3916, 0.673], ["O", 0.8878, 0.6875, 0.6727], ["O", 0.6668, 0.3283, 0.9659], ["Ba", 0.9725, 0.9878, 0.714], ["Hf", 0.5123, 0.9197, 0.867], ["Hf", 0.2411, 0.9643, 0.652], ["O", 0.1548, 0.3297, 0.9645], ["Ba", 0.5754, 0.7065, 0.7263], ["O", 0.0129, 0.0219, 0.9653], ["Hf", 0.259, 0.4935, 0.934], ["Hf", 0.4734, 0.3434, 0.9311], ["O", 0.4451, 0.706, 0.8678], ["O", 0.4939, 0.9929, 0.9648], ["O", 0.5209, 0.9481, 0.7957], ["O", 0.5825, 0.4901, 0.8257], ["O", 0.3935, 0.8158, 0.7281], ["O", 0.8278, 0.6632, 0.6201]]}, "definitions": "The barrier for holes is the channel's valence edge less the insulator's, and that for electrons is the insulator's conduction edge less the channel's. By our own rule, the glass's valence edge passes over one filled level for every 20 anions, which in oxides usually puts it 0.2 to 0.7 eV under the highest, and with nitrogen can put it further. Its conduction edge passes over up to as many empty levels that are spread over fewer than ten atoms.", "run_times": ["r²SCAN and HSE06 on the channel's crystal (8 atoms): 8 s on 16 vCPUs (Intel Xeon).", "melt, quench and vibrations of the glass with PET-MAD, 6 runs (98 atoms): 853 to 956 s each on 4 vCPUs (Intel Xeon).", "r²SCAN relaxation of the glass in the DFT code, 6 runs (98 atoms): 169 to 1,075 s each on 16 vCPUs (AMD EPYC, Intel Xeon).", "levels of the glass in the DFT code, once with HSE06 and twice with dielectric-dependent PBE0, 6 runs (98 atoms): 490 to 875 s each on 16 vCPUs (AMD EPYC, Intel Xeon).", "melt and quench of the insulator on the channel with PET-MAD, 10 runs (278 atoms): 714 to 2,203 s each on 16 vCPUs (AMD EPYC, Intel Xeon).", "r²SCAN relaxation of the stack in the DFT code, 10 runs (374 atoms): 234 to 487 s each on 16 vCPUs (AMD EPYC, Intel Xeon)."]}